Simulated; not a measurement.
{"formula": "Eu4Sb2O", "space_group": "I4/mmm", "property": "magnetic ordering temperature, exchange couplings and magnons", "method": {"name": "r²SCAN+U (U = 5.4 eV on Eu) linear response, with a classical Monte Carlo", "program": "The DFT code and UppASD 6.0.2"}, "notes": ["These values belong to the calculated collinear order, which may well not be the real one, and another order would have others.", "The spins are turned slightly, with all the electrons free to relax, and the energy is mapped on E = −Σ J e·e over pairs of unit vectors, so a positive J favours parallel spins.", "The model leaves out anisotropy, which can hold a collinear order against a small gain.", "The Curie–Weiss temperature is much rougher than an ordering temperature, and can have the wrong sign where couplings compete.", "A coupling's neighbours are the number of such pairs that an atom of its first site has, on average.", "An element's sites are numbered as they come in the structure.", "The values leave out spin–orbit coupling.", "The remaining notes are on the crystal's structure and ground state.", "r²SCAN can make the volume of a compound of divalent Eu 5% too small."], "caution": "Some of these results are doubtful; see the notes after them.", "values": {"curie_temperature_K": null, "mean_field_temperature_K": null, "curie_weiss_temperature_K": 55, "model_keeps_the_order": false, "magnon_bandwidth_meV": null, "mean_spins_with_what_they_induce_μB": {"Eu1": 6.99, "Eu2": 7.01}, "chief_couplings": [{"pair": "Eu1–Eu1", "distance_Å": 3.42, "neighbours": 4, "J_meV": 5.09}, {"pair": "Eu1–Eu1", "distance_Å": 4.84, "neighbours": 2, "J_meV": 0.64}, {"pair": "Eu1–Eu1", "distance_Å": 4.84, "neighbours": 2, "J_meV": 0.3}, {"pair": "Eu1–Eu2", "distance_Å": 3.68, "neighbours": 4, "J_meV": 2.39}, {"pair": "Eu1–Eu2", "distance_Å": 6.08, "neighbours": 4, "J_meV": -0.62}, {"pair": "Eu1–Eu2", "distance_Å": 6.08, "neighbours": 8, "J_meV": -0.21}, {"pair": "Eu2–Eu2", "distance_Å": 4.43, "neighbours": 4, "J_meV": 0.38}, {"pair": "Eu2–Eu2", "distance_Å": 6.84, "neighbours": 4, "J_meV": -1.51}]}, "structure": {"cell": {"a": 4.839, "c": 16.73}, "sites": [["Eu", "4c", 0, 0.5, 0], ["Eu", "4e", 0, 0, 0.1661], ["Sb", "4e", 0, 0, 0.3618], ["O", "2a", 0, 0, 0]], "relaxed_in": "r²SCAN+rVV10", "starting_structure": "a calculated one from the Materials Project"}, "ground_state": {"method": "r²SCAN+rVV10", "program": "dft", "energy_above_hull_meV_per_atom": 0, "magnetic_order": "ferromagnetic"}, "notes_on_the_results": {"notes": ["Europium's couplings are weak, so they can be sensitive to the PAW data, to the U, and to the orbitals on which that acts, which here are orthogonalised pseudo-atomic ones.", "In this calculation it is a metal.", "All of one atom's couplings add up to: Eu1 +28.2, Eu2 +0.15 meV. The model fades them out between 12 and 24 Å, and each sum is of the faded ones, though the chief couplings are given whole.", "Cooled in UppASD, the model ends in a spiral or canted state, 2.4 meV per spin below this order. That gain is 25.5% of the cooled state's energy. In that state the Eu1–Eu2 pairs at 6.08 Å that are parallel in this order have a mean cosine of +0.14, and the Eu2–Eu2 pairs at 6.84 Å that are parallel in this order have a mean cosine of −0.18.", "In a classical Monte Carlo (UppASD) the cooled state orders at 65 K, against 103 K in mean field. Since that state isn't the collinear order that was calculated, neither of its temperatures is given as a value. Couplings from small turns may not hold so far from the calculated order, so they suggest only that turning some spins would lower it.", "The response is on a k-mesh of 512 points, with a smearing of 0.1 eV. The DFT code warned that this smearing is too wide for a gap on that mesh, so the couplings may be far from those at 0 K.", "A metal's distant couplings converge slowly. In our test on 142 metals of up to 16 atoms, by the force theorem, a k-mesh 1.5 times as fine, with the couplings faded out by 36 Å, changed the mean-field temperature by a median 1%. It changed those stiffnesses and magnon speeds that we would give as values by a median 3%, and one in ten by over 14%, and it reversed the order's stability against small turns in 9 of the metals.", "The remaining notes are on the crystal's structure and ground state.", "r²SCAN puts europium's filled 4f states too high, which often closes a gap, and then makes its magnetic order unreliable. In that functional the crystal's electrons nearly fill whole bands, so the real one may well be a semiconductor.", "r²SCAN+rVV10 can choose the wrong magnetic order in a metal."]}, "run_times": {"this_property": ["r²SCAN+U single point (7 atoms, 72 k-points, spin-polarised, light settings): 10 s on 4 vCPUs (AMD EPYC).", "r²SCAN+U single point with exchange couplings (7 atoms, 512 k-points, spin-polarised): 11 min on 16 vCPUs (Intel Xeon).", "UppASD, classical Heisenberg Monte Carlo temperature scan with the model's ground state (4 spins and 2,377 couplings per cell, supercells of some thousands of spins): 4.9 min on 2 vCPUs (AMD EPYC).", "Together these used 3.1 vCPU-hours."]}}